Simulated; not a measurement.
{"formula": "Ca2GdRuO6", "space_group": "Pc", "property": "band gap", "method": {"name": "HSE06, without phonons or spin–orbit coupling", "program": "dft", "known_error": "In our one test on a magnet of a 4d or 5d metal HSE06's gap was about 2 eV wider than the measured one, and in 44 magnetic insulators of 3d metals it missed by 0.7 eV on average."}, "notes": ["Excitations within a partly filled d shell can absorb light far below this gap.", "HSE06 with spin–orbit coupling isn't set up here for magnets.", "Coordinates of k are in the reciprocal axes of the conventional cell.", "The remaining notes are on the crystal's structure and ground state.", "r²SCAN can choose the wrong magnetic order, or give one to a crystal that really has none."], "caution": "The crystal's structure or ground state is in some doubt; see the notes after the results.", "values": {"band_gap_eV": 2.74, "gap_type": "indirect", "valence_top_at": "zone-boundary point k = (0.5, 0.5, −1)", "conduction_bottom_at": "zone-boundary point k = (0, 0, 0.5)", "least_direct_gap_eV": 2.89, "least_direct_gap_at": "zone-boundary point k = (0.5, 0.5, −1)", "band_gap_with_spin_orbit_eV": null}, "structure": {"cell": {"a": 5.499, "b": 5.825, "c": 9.692, "beta": 124.65}, "sites": [["Ca", "2a", 0, 0.1897, 0], ["Ca", "2a", 0.2644, 0.2433, 0.7463], ["Gd", "2a", 0.5293, 0.3159, 0.491], ["Ru", "2a", 0.7631, 0.2492, 0.2456], ["O", "2a", 0.1201, 0.1943, 0.4735], ["O", "2a", 0.4191, 0.3079, 0.0183], ["O", "2a", 0.5279, 0.0779, 0.3029], ["O", "2a", 0.6606, 0.4743, 0.819], ["O", "2a", 0.8517, 0.0364, 0.6727], ["O", "2a", 0.9957, 0.4322, 0.1932]], "relaxed_in": "r²SCAN", "starting_structure": "a guess, made by putting other elements into another crystal's structure, and relaxing or resizing it with learned potentials"}, "ground_state": {"method": "r²SCAN", "program": "dft", "energy_above_hull_meV_per_atom": 0, "band_gap_eV": 1.43, "magnetic_order": "antiferromagnetic"}, "notes_on_the_results": {"notes": ["The remaining notes are on the crystal's structure and ground state.", "The ground state leaves out spin–orbit coupling, which is strong on Ru, and can change or remove the moments, and with them the order and any gap."]}, "run_times": {"this_property": ["HSE06 single point with band energies (20 atoms, 36 k-points, bands at 8 k-points, spin-polarised): 1.7 min on 16 vCPUs (Intel Xeon)."]}}